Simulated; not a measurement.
{"formula": "CaSc2Ga4", "space_group": "Immm", "property": "optical response and colour of a metal", "method": {"name": "r²SCAN", "program": "dft", "known_error": "In our tests on 21 metals, its reflectance near 633 nm missed the measured one by 4 percentage points in the median, but by 19 to 28 in copper, TiN and AuAl₂, and in an earlier test by 38 in VN."}, "notes": ["The spectrum is that of independent particles, without local fields or spin–orbit coupling. The free electrons' damping isn't calculated, but taken as 0.1 eV. The transitions between bands are smeared by 0.1 eV, and their lifetimes, which would smooth peaks and dips, are left out.", "A reflectance is a flat surface's at normal incidence, and the colour is that of its mirror reflection in daylight. They and ε are means over polarisations. The film is free-standing and has that mean ε, and the sunlight is AM1.5G. The sphere is far smaller than the wavelength, and a value for a range is a mean over photon energy. The dip is the lowest clear local minimum from 390 to 750 nm, and its place is only rough.", "The lowest plasmon is taken as the first energy at which ε₁ rises through zero with an ε₂ under 2, or under 5 if that zero is sharp. The strongest peak of energy loss can lie far higher. Over 8 eV ε₁ often grazes zero, so the plasmon can be many eV wide, and another zero could have counted. Its energy hasn't been tested against measurement."], "values": {"unscreened_plasma_energy_of_free_electrons_eV": 3.46, "least_unscreened_plasma_energy_over_polarisations_eV": 2.38, "polarisation_of_plasmon_and_onset": "along a", "lowest_plasmon_eV": 13.95, "interband_onset_eV": null, "reflectance_percent": {"450 nm": 42, "550 nm": 43, "633 nm": 51, "650 nm": 52}, "permittivity_at_633_nm": {"ε1": -2.3, "ε2": 16}, "dip_in_reflectance": {"wavelength_nm": 410, "reflectance_percent": 39}, "interband_ε2": {"0.5 eV": 30, "0.75 eV": 25, "1 eV": 20, "1.25 eV": 28, "1.5 eV": 22, "2 eV": 14, "3 eV": 10, "5 eV": 9.0}, "plasmonic_quality_−ε1/ε2_at_633_nm": 0.15, "colour_CIELAB": {"L*": 72, "a*": 5, "b*": 3, "C*": 5}, "sunlight_absorbed_by_an_opaque_piece_percent": 47, "daylight_through_a_10_nm_film_percent": 36, "width_of_hyperbolic_range_eV": 0.0, "absorption_of_a_small_sphere_in_water_um2_per_um3": {"400 to 700 nm": 19, "700 to 1350 nm": 6.5}, "mean_interband_ε2_from_800_to_2500_nm": 25}, "structure": {"cell": {"a": 4.005, "b": 4.09, "c": 17.758}, "sites": [["Ca", "2a", 0, 0, 0], ["Sc", "4j", 0.5, 0, 0.3116], ["Ga", "4i", 0, 0, 0.429], ["Ga", "4j", 0.5, 0, 0.153]], "relaxed_in": "r²SCAN", "starting_structure": "a calculated one from the Alexandria database"}, "ground_state": {"method": "r²SCAN", "program": "dft", "energy_above_hull_meV_per_atom": 51, "magnetic_order": "none"}, "notes_on_the_results": {"notes": ["The free electrons' plasma energy is 3.46 eV (4.6 along a, 3.1 along b and 2.4 along c). The plasmon is given for light polarised along a, where the crystal conducts best. That polarisation's ε₁ first rises through zero at 1.16 eV, but with an ε₂ of 17 that is too damped to count as a plasmon. The lowest zero that is sharp, or has little loss, is the plasmon at 13.95 eV.", "Up to 8 eV, the mean ε₂ of the transitions between bands has a local peak of 30 at 1.3 eV. For light polarised along a, the ε₂ of the transitions between bands is already over 1 at 0.3 eV, the lowest energy that is looked at, so no onset is given. A clear window, in which it stays under 1 just above the plasmon, is looked for only where the plasmon lies under 5 eV.", "At 633 nm, by axis, ε is −1.1 + 6.7i along a, −3.6 + 18i along b and −2.3 + 22i along c. Depending on the polarisation, it reflects 40% along a, 56% along b and 57% along c, a contrast of 18 points by the unrounded values.", "The absorption of a small sphere of it in water has no strong, clear peak between 0.5 and 5 eV, but rises to 59 μm² per μm³ by 5 eV. The sphere's plasmon needs ε₁ near −3.5 and a small ε₂.", "From 3.53 eV to 4.71 eV, ε₁ is negative for one polarisation and positive for another, and that is the widest of several such stretches. But to count as hyperbolic it has to be larger in size than ε₂ in both, and no such range is 0.05 eV wide. Within that stretch it comes nearest at 4.56 eV, where ε is 0.67 + 7.9i along a, −3.6 + 10i along b and −0.94 + 12i along c."]}, "run_times": {"this_property": ["r²SCAN single point with independent-particle optics (7 atoms, 432 k-points, 108-point k-mesh for the optics, 101 bands, k·p interpolation between the k-points): 63 s on 4 vCPUs (AMD EPYC)."]}}